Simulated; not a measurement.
{"formula": "Li5FeF8", "space_group": "Cmmm", "property": "refractive index and optical absorption", "method": {"name": "r²SCAN+U by independent particles, moved to HSE06's gap, without excitons, local fields, phonons or spin–orbit coupling", "program": "dft", "known_error": "We have no test on magnets, and in our tests on 54 other crystals with direct gaps over 1.2 eV, it missed the refractive index measured below the gap by 3% on average."}, "notes": ["In a magnet one shift for all transitions is crude, and those within an ion's own shell, which colour many such crystals, are missing.", "The onsets share the error of HSE06's gap. In our tests on 44 magnetic insulators of 3d metals, HSE06 missed the measured gap, mostly an edge of absorption, by 0.7 eV on average, and was usually too wide.", "The remaining notes are on the crystal's structure and ground state.", "In our tests on five chlorides and bromides, the gap in r²SCAN with a U was up to 1.5 eV too narrow. We have tested no fluoride, whose gap may be several eV too narrow.", "r²SCAN+U can choose the wrong magnetic order, or give one to a crystal that really has none."], "caution": "Some of these results are doubtful; see the notes after them.", "structure": {"cell": {"a": 5.714, "b": 8.236, "c": 5.88}, "sites": [["Li", "2a", 0, 0, 0], ["Li", "8m", 0.25, 0.25, 0.2238], ["Fe", "2d", 0, 0, 0.5], ["F", "4i", 0, 0.2331, 0], ["F", "4j", 0, 0.2353, 0.5], ["F", "8o", 0.2273, 0, 0.258]], "relaxed_in": "r²SCAN+U (U = 2.5 eV on Fe)", "starting_structure": "a calculated one from the Materials Project"}, "values": {"refractive_index_at_long_wavelengths": 1.44, "electronic_permittivity": 2.06, "refractive_index_at_589_nm": 1.45, "refractive_index_at_589_nm_by_polarisation": {"along a": 1.44, "along b": 1.44, "along c": 1.46}, "birefringence_at_long_wavelengths": 0.023, "birefringence_at_589_nm": 0.024, "abbe_number": 61, "onset_of_direct_absorption_at_1_per_μm_eV": 6.15, "onset_above_band_gap_eV": 1.0, "onset_of_direct_absorption_at_10_per_μm_eV": 6.22, "direct_absorption_at_589_nm_per_μm": 0, "efficiency_of_an_ideal_solar_cell_0.5_μm_thick_by_direct_absorption_percent": 0.0}, "ground_state": {"method": "r²SCAN+U", "program": "dft", "energy_above_hull_meV_per_atom": 47, "magnetic_order": "antiferromagnetic", "kind_of_order_is_decided_in_this_method": false}, "notes_on_the_results": {"notes": ["Every transition is moved up by 1.34 eV, which makes the least direct gap 5.15 eV, as in HSE06. That is also its band gap.", "The transition across r²SCAN+U's least direct gap is forbidden or nearly so: its Kane energy 2|p|²/m is under 0.01 eV. No transition at that point up to 3.0 eV higher has a mean Kane energy of 1 eV.", "Direct absorption that is under 1 per μm, but can still matter in a thick piece, begins at the least direct gap of 5.15 eV.", "Some polarisation reaches 1 per μm at 5.42 eV, but from 5.48 to 6.14 eV none does, and only at 6.16 eV do they all. By axis, it is first reached at 5.42 eV along a, 6.15 eV along b and 6.16 eV along c. In between, the strongest absorption falls back to 0.00 per μm, at 5.63 eV.", "Up to 12 eV, the mean ε₂, smoothed by 0.1 eV, has peaks of 0.75 at 6.4 eV, 1.2 at 7.4 eV, 1.8 at 8.4 eV and 0.77 at 9.7 eV.", "A weaker band lies below the main absorption, and the onset at 1 per μm may be either's.", "The remaining notes are on the crystal's structure and ground state.", "The magnetic order is undecided, since the lowest states are too close to rank with confidence.", "The gap depends on the order: in r²SCAN+U and on the same k-points, another state, with a net moment of 5.0 μB per formula unit, has a gap that is 0.16 eV narrower."]}, "run_times": {"this_property": ["HSE06 single point with band energies (28 atoms, 24 k-points, bands at 3 k-points, spin-polarised): 43 s on 16 vCPUs (Intel Xeon).", "r²SCAN+U single point with independent-particle optics (28 atoms, 150 k-points, 165 bands, k·p interpolation between the k-points, spin-polarised): 2.0 min on 16 vCPUs (Intel Xeon).", "r²SCAN+U single point with independent-particle optics (28 atoms, 150 k-points, 1 k-point for the optics, 53 empty bands, spin-polarised): 60 s on 16 vCPUs (Intel Xeon).", "Together these used 60 vCPU-minutes."]}}